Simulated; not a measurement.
{"formula": "Ca2InNbO6", "space_group": "P2_1/c", "property": "the electronic and static permittivities, Born charges and optical vibrations at Γ", "method": {"name": "the dielectric response, starting from the crystal as relaxed in revPBE", "program": "our DFT code", "run_in": "revPBE", "as_run": ["Our DFT code calculated the response to a field and the vibrations at Γ by perturbation theory in revPBE, for the relaxed crystal."], "by_quantity": ["birefringence: revPBE, of the electrons alone, at long wavelengths; in size", "refractive index: revPBE, of the electrons alone, at long wavelengths"], "in_general": "Perturbation theory gives the electronic permittivity and, except in most magnets, the Born charges. Where it can't take the ground state's functional, another stands in. Harmonic vibrations give the ions' part. Against measurements, r²SCAN's electronic permittivity was typically 5% off (HSE06's 2%), at worst 31% high or 66% low, and the top frequency 3%. Across 120 crystals, r²SCAN's static permittivity was typically 4% off below 20, and 21% above. Our DFT code gives the electrons' response and force constants. A repeat uses VASP. Our own scripts take slopes where runs give only forces or Berry phases, impose symmetry and sum rules, find the modes, and apply Gonze and Lee's formulas."}, "notes": ["Our DFT code calculated the response to a field and the vibrations at Γ by perturbation theory in revPBE, for the relaxed crystal."], "structure": {"cell": {"a": 5.601, "b": 5.803, "c": 9.817, "beta": 124.87}, "sites": [["Ca", "4e", 0.2606, -0.053, 0.747], ["In", "2a", 0, 0, 0], ["Nb", "2d", 0.5, 0, 0.5], ["O", "4e", 0.157, -0.041, 0.2623], ["O", "4e", 0.2607, 0.189, 0.5509], ["O", "4e", 0.375, 0.7138, 0.56]], "relaxed_in": "revPBE", "starting_structure": "a measured one from the Crystallography Open Database"}, "values": {"electronic_permittivity": 4.8, "static_permittivity": 37.5, "refractive_index": 2.192, "birefringence": 0.03, "lowest_optical_vibration_at_Γ_in_cm⁻¹": 88, "highest_vibration_at_Γ_without_the_longitudinal_shift_in_cm⁻¹": 721, "highest_vibration_at_Γ_with_the_longitudinal_shift_in_cm⁻¹": 721}, "notes_on_the_results": {"notes": ["Electronic permittivity ε∞, with the ions held: 4.86 along b, and from 4.73 to 4.82 in the plane of a and c, with a mean of 4.80. Well below the gap and above the vibrations, the mean gives a refractive index of 2.192, and the birefringence is 0.030.", "Born charges in e, as means over directions: Ca +2.47 (principal values +2.27, +2.42 and +2.70), In +4.05, Nb +6.78, O1 −2.62 (principal values −4.20, −2.00 and −1.67), O2 −2.62 (principal values −4.20, −1.89 and −1.76), O3 −2.64 (principal values −4.36, −1.82 and −1.75).", "Static permittivity, with the ions free and the cell held: 30.4 along b, and from 29.8 to 52.2 in the plane of a and c, with a mean of 37.5. Of the 32.7 that the ions add to the mean, 8.11 comes from the vibration at 88 cm⁻¹ (kinetic energy 48% O, 27% In, 15% Ca and 11% Nb), 4.60 from that at 178 cm⁻¹ (53% O, 30% In and 12% Nb) and 2.64 from that at 170 cm⁻¹ (60% O, 19% Ca and 13% Nb). The polar vibrations' mean frequency, weighted by what each adds and taken over inverse squares, is 135 cm⁻¹.", "Optical vibrations at Γ, without the longitudinal shift, run from 88 to 721 cm⁻¹, and number 57. The lowest one's kinetic energy is 48% O, 27% In, 15% Ca and 11% Nb, and the highest one's 100% O. With the field that a long polar wave brings, the polar vibrations reach 685 cm⁻¹ at most, so the highest frequency is still the 721 of one that isn't polar."]}, "run_times": {"this_calculation": ["Our DFT code, revPBE DFPT Γ-point phonons, permittivity and Born charges with their ground state (20 atoms, 36 k-points, 144-point k-mesh for the field's response in a reduced basis): 2.1 min on 16 vCPUs (AMD EPYC)."]}}